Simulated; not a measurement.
{"property": "XPS core-level shifts at a defect", "host": "rutile GeO₂", "formula": "GeO2", "space_group": "P4_2/mnm", "defect": "Nb on a site of Ge", "symbol": "Nb_Ge(+1)", "charge": 1, "series": ["Core-level shifts of the host's atoms around a guest on a site of Ge in rutile GeO₂"], "method": "Every value is calculated by DFT, and not measured, in the plane-wave PAW program VASP 6.6.1. The cell has 144 sites, on a lattice from r²SCAN in our DFT code, with one mean-value k-point, a cutoff of 410 eV, a finer grid for the density than usual and the PAW files Ge_d_GW, Nb_sv and O. The start is the lowest state of this charge in an earlier search of many sites, shapes and spins, in r²SCAN and HSE06. Its relaxation is in the meta-GGA r²SCAN, as a closed shell. That state's bonds, charges and core levels are used to choose at most three atoms, within 5.5 Å of the defect. On that structure, r²SCAN, the screened hybrid HSE06 and the GGA PBEsol give each one's binding energy as the difference of two total energies (ΔSCF), without and with a whole core hole. Its electron leaves the cell, the valence electrons relax, and the atoms and the other core electrons are held. The hole has no spin, and there is no spin–orbit coupling. Such an energy holds a constant of the PAW file, so only its shift is given, from a reference in the same supercell. Our own code aligns each cell with the perfect one by its far atoms' core levels, and takes out the potential of a charged defect's images, as Kumagai and Oba's point charges (Phys. Rev. B 89, 195205) in the crystal's calculated static permittivity. Bader charges are from critic2, with the smooth valence density summed in the whole density's basins, so they can differ from all-electron ones. The warm-ups start from neutral atoms' density, which in a charged cell draws a harmless warning from VASP's mixer (BRMIX).", "definitions": "A positive shift is to a higher binding energy. It's that between two peaks of one sample, with one Fermi level, in the limit of few defects. A defect that moves the Fermi level also moves all the peaks together, which isn't counted. A charged defect's own potential is counted, with no screening by free carriers or by a nearby defect of the other sign. The initial-state part is from the Kohn–Sham core level in the ground state, and the screening part is the rest, which is negative where the electrons screen the hole better than at the reference. The final state is the one that an SCF with a closed shell reached, and there are no satellites, widths or intensities. Few atoms lie beside a dilute defect, so a shift doesn't show that its peak could be seen. A small v is a vacancy.", "lab_check": "This method missed its lab check, whose mark was a mean miss of 25%. On 36 shifts of a host's atom with one or two known bonds changed, r²SCAN's mean miss was 0.63 eV, or 56% of the measured shifts' mean size (59% in HSE06 and 52% in PBEsol). Of the 34 that were measured at 0.3 eV or more, it gave 33 the right sign and 1 almost no shift, but it gave the smaller shift of Si–H in silicon the wrong sign. All are lines of O, C, Si, Ge or As, so no metal's line was checked, and none was measured at a lone defect in a bulk crystal. They are of the same bond at a surface, at an interface or in a film, where its strain, screening and charge differ. Our shift was too large in 13 of the 14 where our defect was charged (mostly O–H), and too small in 15 of the 22 where it was neutral. On 6 shifts between two forms of a guest, mostly in heavily doped or implanted samples, r²SCAN's mean miss was 2.55 eV (89%), with every sign right. Most of that miss is from two shifts in SiO₂ between forms of opposite charge, which it made about 2.5 times too large.", "known_error": "In our tests in r²SCAN, a cell about twice as large moved 35 shifts at 16 charged defects by a mean 0.02 eV (1.5% of their mean size) and at most 0.08, and 12 shifts at 6 neutral ones by a mean 0.04 eV (6%) and at most 0.15, at a deep defect in silicon. A cutoff of 600 eV with harder PAW files for the light elements moved 20 shifts by a mean 0.01 eV (0.7%). Like atoms' core levels in the perfect cells differ by up to 0.04 eV, and mostly by under 0.01, so a shift of under 0.1 eV means little. Searching 47 defects again, with three times the random moves, found a state that was over 0.1 eV lower at 5 of their 154 stable charges (3%), all in oxides.", "notes": ["Nb's own line isn't given, as this defect is the reference for Nb's other forms in this crystal."], "lines": [{"line": "O 1s", "atom": "O6", "which": "the O whose bonds the defect changes most, or one of several such, which is on or near a site of its own, 2.0 Å from the nearest part of the defect", "neighbours_in_r²SCAN": "2 Ge at 1.89 Å and 1 Nb at 1.97 Å", "Bader_charge_in_r²SCAN_e": -1.26, "against": "the line of O in the perfect crystal", "shift_eV": {"r²SCAN": 0.43, "HSE06": 0.48, "PBEsol": 0.41}, "agreement_between_methods": "The three methods agree on the sign. They span 0.07 eV, or 16% of their mean size.", "parts_in_r²SCAN_eV": {"initial_state": 0.61, "screening": -0.18}, "alignment_and_images_included_in_r²SCAN_eV": 0.39, "reference_sites_in_r²SCAN": [{"neighbours": "3 Ge at 1.88 to 1.91 Å", "Bader_charge_e": -1.29}]}, {"line": "Ge 2p", "atom": "Ge8", "which": "of the Ge at and around the defect, the one with the largest initial-state shift, which is on or near a site of its own, 2.9 Å from the nearest part of the defect", "neighbours_in_r²SCAN": "6 O at 1.85 to 1.91 Å", "Bader_charge_in_r²SCAN_e": 2.59, "against": "the line of Ge in the perfect crystal", "shift_eV": {"r²SCAN": 0.39, "HSE06": 0.4, "PBEsol": 0.38}, "agreement_between_methods": "The three methods agree on the sign. They span 0.02 eV, or 5% of their mean size.", "parts_in_r²SCAN_eV": {"initial_state": 0.43, "screening": -0.04}, "alignment_and_images_included_in_r²SCAN_eV": 0.38, "reference_sites_in_r²SCAN": [{"neighbours": "6 O at 1.88 to 1.91 Å", "Bader_charge_e": 2.58}]}], "structure_in_r²SCAN": {"shape": "One Nb lies on a 6-fold site of Ge, with 6 O at 1.95 to 1.97 Å.", "largest_force_eV_per_Å": 0.02, "triplet_above_the_closed_shell_at_this_structure_and_k_point_eV": 2.84, "nearest_and_most_shifted_atoms": {"columns": "atom, x, y and z (Å from the defect's middle), Bader charge (e), and initial-state shift (eV; Ge 2p and O 1s) from its own site in the perfect crystal, or for one of the defect's own atoms from its reference", "rows": ["Nb1 0.000 0.000 0.000 +2.91 –", "O2 0.875 0.875 1.510 -1.25 +0.59", "O3 0.875 0.875 -1.510 -1.25 +0.59", "O4 -0.884 -0.883 1.505 -1.25 +0.57", "O5 -0.884 -0.884 -1.505 -1.25 +0.57", "O6 1.388 -1.396 0.000 -1.26 +0.61", "O7 -1.396 1.388 0.000 -1.26 +0.61", "Ge8 -0.006 -0.006 2.945 +2.59 +0.43", "Ge9 -0.006 -0.006 -2.946 +2.59 +0.42", "O10 3.038 1.335 0.000 -1.29 +0.33", "O11 1.335 3.039 0.000 -1.29 +0.33", "O12 -1.346 -3.050 0.000 -1.29 +0.32", "O13 -3.050 -1.346 0.000 -1.29 +0.32", "O14 1.341 -1.351 2.869 -1.29 +0.30", "O15 -1.351 1.341 2.869 -1.29 +0.30", "O16 -1.351 1.341 -2.869 -1.29 +0.30"]}, "primitive_cell_Å": ["0.0000 0.0000 2.8701", "4.4116 0.0000 0.0000", "0.0000 4.4116 0.0000"], "supercell_matrix": [[3, 0, 2], [-3, 2, 0], [-3, 0, 2]], "nearest_image_Å": 12.3}, "run_times": ["r²SCAN relaxation in VASP, with core levels and a triplet's single point (144 atoms): 783 s on 16 vCPUs (AMD EPYC).", "r²SCAN relaxation of the perfect cell in VASP, with core levels (144 atoms): 446 s on 16 vCPUs (AMD EPYC).", "r²SCAN single point in VASP, and its Bader charges in critic2, 2 runs (144 atoms): 379 to 471 s each on 16 vCPUs (AMD EPYC).", "r²SCAN single points without a core hole and with each, in VASP, from a semilocal warm-up, 3 runs (144 atoms): 334 to 1,039 s each on 16 vCPUs (AMD EPYC, Intel Xeon).", "HSE06 single point without a core hole, in VASP, from a semilocal warm-up, 2 runs (144 atoms): 1,094 to 1,291 s each on 16 vCPUs (AMD EPYC).", "HSE06 single point with a core hole, in VASP, from a semilocal warm-up, 4 runs (144 atoms): 765 to 1,599 s each on 16 vCPUs (AMD EPYC, Intel Xeon).", "PBEsol single points without a core hole and with each, in VASP, from a semilocal warm-up, 3 runs (144 atoms): 226 to 478 s each on 16 vCPUs (AMD EPYC).", "PBEsol single point without a core hole, in VASP, from a semilocal warm-up (144 atoms): 263 s on 16 vCPUs (AMD EPYC)."]}